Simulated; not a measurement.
{"formula": "Na3Sb", "space_group": "P6_3/mmc", "property": "relaxed structure and ground state", "method": {"name": "r²SCAN", "program": "ABINIT 10.8.3", "in_general": "The crystal is relaxed with density functional theory in ABINIT, a plane-wave PAW code, using r²SCAN, a meta-GGA functional, with spin. DFT starts from a learned potential's guess (PET-MAD or PET-OMat) where that lies near the starting structure, and from the starting structure too where the guess goes far. A few collinear magnetic orders are tried wherever a moment survives, and the relaxation keeps the starting symmetry unless such an order lowers it. All this is at 0 K, for perfectly ordered crystals, without zero-point energy, spin–orbit coupling, a Hubbard U or long-range dispersion forces. ABINIT's PAW files are the JTH set, which was made with PBE."}, "structure": {"cell": {"a": 5.34, "c": 9.494}, "sites": [["Na", "2b", 0, 0, 0.25], ["Na", "4f", "1/3", "2/3", 0.5829], ["Sb", "2c", "1/3", "2/3", 0.25]], "relaxed_in": "r²SCAN", "starting_structure": "a measured one from the Crystallography Open Database", "before_relaxation": {"space_group": "P6_3/mmc", "cell": {"a": 5.355, "c": 9.496}, "sites": [["Na", "2b", 0, 0, 0.25], ["Na", "4f", "1/3", "2/3", 0.583], ["Sb", "2c", "1/3", "2/3", 0.25]]}}, "values": {"volume_Å3_per_atom": 29.3, "density_g_per_cm3": 2.7, "formation_energy_eV_per_atom": -0.574, "band_gap_eV": 0.95, "least_direct_gap_eV": 0.95, "magnetic_order": "none"}, "measured": ["Measured at an unlisted temperature: a = 5.355 Å and c = 9.496 Å (Zeitschrift für Physikalische Chemie, Abteilung B: Chemie der Elementarprozesse, Aufbau der Materie 37, 323, 1937; COD 1010292). Cells that old were often given in kX units, and so may be 0.2% too short. The relaxed volume is 0.6% smaller. In the measured cell, the relaxed fractional coordinates put every atom within 0.01 Å of its measured place."], "notes_on_the_results": {"notes": ["Relaxed Na₃Sb: space group P6_3/mmc, 8 atoms in the primitive cell, 29.30 Å³ per atom, 2.70 g/cm³", "Neighbours: Na1 has 3 Sb at 3.08 Å and 6 Na at 3.47 Å. Na2 has 4 Sb (1 at 3.16 and 3 at 3.47 Å) and 7 Na (1 at 3.17, 3 at 3.46 and 3 at 3.47 Å). Sb has 11 Na (3 at 3.08, 2 at 3.16 and 6 at 3.47 Å).", "Formation energy: −0.574 eV per atom, from bcc Na (space group Im-3m) and rhombohedral Sb (space group R-3m).", "Magnetism: no moments survive from a start with parallel spins.", "Band gap (r²SCAN): 0.95 eV, direct, at Γ."]}, "run_times": {"this_calculation": ["ABINIT, r²SCAN single point, 2 runs (8 atoms): 1.8 min (32 k-points, spin-polarised, light settings) and 2.4 min (144 k-points) on 16 vCPUs.", "The learned potential PET-OMat, finite-difference Hessian to precondition DFT's relaxation (8 atoms): 7 s on 4 vCPUs (Intel Xeon).", "ABINIT, r²SCAN relaxation (8 atoms, 75 k-points, 3 steps): 3.5 min on 16 vCPUs (Intel Xeon).", "ABINIT, r²SCAN single point with band energies (8 atoms, 144 k-points, bands at 67 k-points): 3.4 min on 16 vCPUs (AMD EPYC).", "Together these used 3.0 vCPU-hours."]}}